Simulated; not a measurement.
{"formula": "Na2AuBi", "space_group": "Cmcm", "property": "Bader charges", "method": {"name": "r²SCAN+rVV10, with Bader's analysis of the density", "program": "our DFT code", "known_error": "In our tests on over 100 crystals, our DFT code's and VASP's mean charges of an element differed by 0.01 e in the median, and by about 0.3 e at most, in perchlorates, where our DFT code's match a calculation with all the electrons."}, "notes": ["A Bader charge is not an oxidation state: in a salt it's usually smaller, and in an alloy it also counts how the atoms share the space.", "Our own script averages the atoms' charges, and gives any maximum of the density on a bond between two like atoms of a non-metal or metalloid to those atoms.", "The values leave out spin–orbit coupling.", "The remaining notes are on the crystal's structure and ground state.", "The ground state's two gaps alone don't show whether spin–orbit coupling has inverted the bands.", "Without spin–orbit coupling, the gap in r²SCAN+rVV10 of a compound of Pb, Bi or Po can be far wider than the real one, as it is in PbTe and Bi₂Te₃.", "With spin–orbit coupling a gap in r²SCAN+rVV10 is usually too narrow, unless the bands are inverted, so it needn't be nearer the real one than the gap without."], "caution": "The crystal's structure or ground state is in some doubt; see the notes after the results.", "structure": {"cell": {"a": 9.35, "b": 7.644, "c": 5.822}, "sites": [["Na", "8g", 0.1798, 0.3265, 0.25], ["Au", "4a", 0, 0, 0], ["Bi", "4c", 0, 0.6913, 0.25]], "relaxed_in": "r²SCAN+rVV10", "starting_structure": "a calculated one from the Materials Project"}, "values": {"mean_charges_e": {"Na": 0.81, "Au": -0.7, "Bi": -0.91}, "mean_basin_volumes_Å3": {"Na": 10.6, "Au": 34.5, "Bi": 48.3}}, "ground_state": {"method": "r²SCAN+rVV10", "program": "our DFT code", "energy_above_hull_meV_per_atom": 0, "magnetic_order": "none"}, "notes_on_the_results": {"notes": ["The remaining notes are on the crystal's structure and ground state.", "Learned potentials relaxed some other structures of this formula and put them higher, and DFT didn't calculate them, so one may still be lower."]}, "run_times": {"this_property": ["Our DFT code, r²SCAN+rVV10 single point with Bader charges (8 atoms, 180 k-points): 20 s on 4 vCPUs (AMD EPYC)."]}}